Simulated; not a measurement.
{"formula": "C11H9N3O", "space_group": "P-1", "property": "Bader charges", "method": {"name": "r²SCAN+rVV10, with Bader's analysis of the density", "program": "our DFT code", "known_error": "In our tests on over 100 crystals, our DFT code's and VASP's mean charges of an element differed by 0.01 e in the median, and by about 0.3 e at most, in perchlorates, where our DFT code's match a calculation with all the electrons."}, "notes": ["Sites are numbered by element in the order of the structure's list, and are given only where an element's atoms differ by 0.05 e or more.", "A Bader charge is not an oxidation state: in a salt it's usually smaller, and in an alloy it also counts how the atoms share the space.", "Our own script averages the atoms' charges, and gives any maximum of the density on a bond between two like atoms of a non-metal or metalloid to those atoms.", "The remaining notes are on the crystal's structure and ground state.", "In a crystal of molecules, the gap in r²SCAN+rVV10 was typically 35 to 45% narrower than by G₀W₀ in our tests."], "values": {"mean_charges_e": {"C": 0.37, "H": 0.12, "O": -1.23, "N": -1.3}, "charges_of_unlike_sites_e": {"C1": -0.04, "C2": 0.56, "C3": -0.02, "C4": 0.37, "C5": 1.54, "C6": 0.56, "C7": 0.56, "C8": -0.04, "C9": -0.02, "C10": -0.04, "C11": 0.59, "H1": 0.04, "H2": 0.09, "H3": 0.47, "H4": 0.11, "H5": 0.1, "H6": 0.03, "H7": 0.05, "H8": 0.12, "H9": 0.1, "N1": -1.28, "N2": -1.33, "N3": -1.28}, "mean_basin_volumes_Å3": {"C": 9.5, "H": 5.7, "O": 16.6, "N": 15.2}}, "structure": {"cell": {"a": 5.904, "b": 7.342, "c": 10.957, "alpha": 82.64, "beta": 85.72, "gamma": 68.16}, "sites": [["C", "2i", 0.0065, 0.1309, 0.1526], ["C", "2i", 0.0098, 0.6119, 0.1827], ["C", "2i", 0.0732, 0.815, 0.7302], ["C", "2i", 0.097, 0.176, 0.3548], ["C", "2i", 0.1898, 0.7219, 0.4677], ["C", "2i", 0.1959, 0.6647, 0.341], ["C", "2i", 0.2297, 0.5601, 0.115], ["C", "2i", 0.2525, 0.0661, 0.1187], ["C", "2i", 0.3454, 0.1096, 0.3212], ["C", "2i", 0.4215, 0.0548, 0.2042], ["C", "2i", 0.4152, 0.6145, 0.2728], ["H", "2i", 0.1276, 0.8579, 0.9133], ["H", "2i", 0.1544, 0.3899, 0.8549], ["H", "2i", 0.1658, 0.2408, 0.5233], ["H", "2i", 0.2647, 0.7638, 0.7052], ["H", "2i", 0.244, 0.5168, 0.0228], ["H", "2i", 0.312, 0.0226, 0.0273], ["H", "2i", 0.3848, 0.9995, 0.8187], ["H", "2i", 0.4233, 0.3824, 0.6878], ["H", "2i", 0.4767, 0.1025, 0.3873], ["O", "2i", 0.3735, 0.7273, 0.5102], ["N", "2i", -0.0077, 0.6642, 0.296], ["N", "2i", 0.0319, 0.2335, 0.4733], ["N", "2i", 0.4329, 0.5621, 0.1595]], "relaxed_in": "r²SCAN+rVV10", "starting_structure": "a measured one from the Crystallography Open Database"}, "ground_state": {"method": "r²SCAN+rVV10", "program": "our DFT code", "energy_above_hull_meV_per_atom": 221, "magnetic_order": "none"}, "run_times": {"this_property": ["Our DFT code, r²SCAN+rVV10 single point with Bader charges (48 atoms, 105 k-points): 33 s on 16 vCPUs (AMD EPYC)."]}}